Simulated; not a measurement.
{"film": "amorphous In–Zn oxide (In:Zn = 1:5)", "defect": "one added F", "method": "Plane-wave PAW DFT in our DFT code, at the one k-point (¼, ¼, ¼) and at the film's own fixed lattice. r²SCAN found the structures, with the middle of a smooth cutoff at 330 eV in the searches and then at 540 eV. HSE06, DD-PBE0 and HISS are single points at those structures, at 510 eV. DD-PBE0 has 1/ε∞ = 0.253 of exact exchange, by the film's calculated ε∞, and HISS is a double range-separated hybrid. An even number of electrons was relaxed without spin, and then tested for a lower magnetic state in r²SCAN, but not in the hybrids. \"HSE06, relaxed\" is no single point, but has each structure converged again in HSE06. At each charge DFT relaxed starting structures about the site. Where a first round of those gave a form of the wanted sort, with an even number of electrons, a learned potential proposed more. The lowest form of that sort was taken, which needn't be the lowest in the cell. Where hops were searched, it then settled, step by step, into any lower minimum that it reaches with its charge kept, either over less than 0.2 eV or, if that minimum is no hop away, by a way no higher than its lowest hop. The film wasn't annealed about it. Only the ion F⁻ was searched, between the film's atoms or in the place of an O that it pushes out. The first starts lay within about 3.5 Å of the chosen O, and were followed wherever they relaxed to. A formation energy has the Fermi level at the same method's conduction edge, counts F from ½F₂ at rest, and has Kumagai and Oba's correction for a charge's images. A site that has no such form, as one that traps nothing, has no value. Two sites that lead to one form count once. Each quantity is over the sites that have it in all the methods shown, if there are at least four, and a method that lacks over a fifth of its sites isn't shown. Any groups are by the metals about the defect's anion, or for a level or a filling about the O that was taken out.", "film's_making": "The film is modelled by 6 cubic, periodic and stoichiometric cells of 150 atoms, with no surface and no hydrogen of their own. A learned potential cooled each from a melt, at 30 K/ps from 1,900 to 700 K, at no pressure. Most compositions were cooled more slowly, but those like this one then tend to crystallise. 2 more of this film's cells were dropped for beginning to crystallise. r²SCAN relaxed the cells to zero pressure, though a cube keeps a shear stress of about 1 GPa, and aged them: it put a vacancy (neutral, and +2) or a proton at each O, or a hydride beside each metal atom, relaxed, undid that and relaxed again, and kept any form that was over 0.04 eV lower with no O–O or metal–metal bond. A wider search can still find lower ones. A sputtered or ALD film isn't made so, and its structure may differ.", "known_errors": {"levels": "At 30 sites of ten such defects in three compositions, r²SCAN's search was repeated with up to twice the starts and other random shakes. Of their 55 forms, 51 kept their energy within 0.05 eV. The other four differed by 0.3 to 0.5 eV (20 to 35% of r²SCAN's mean gap), two each way, so a search can miss a lower form. In cells four times as large, relaxed again in r²SCAN at the lower cutoff and with no new search, 55 formation energies moved by 0.13 eV, and 39 levels by 0.12 (root mean squares; both about 9% of that gap). Those of charged added O, of two holes and of two trapped electrons moved by up to 0.5. At the same structures, 16 r²SCAN levels differed in VASP by 0.04 eV, and 47 formation energies by 0.08 (root mean squares; 3 and 6% of that gap)."}, "lab_check": {"levels": "No energy or level of this defect in an amorphous film was compared with a measurement, so those and their trends with composition are unchecked. In crystals, the enthalpies of making ZnF₂ and GaF₃ from their metals' oxides and F₂, with O₂ given off, were compared with measured ones, at 298 K and with r²SCAN's harmonic modes. HSE06's were 2.5% off (0.05 eV for each F; a root mean square), within our bar of 0.2 eV, r²SCAN's and DD-PBE0's 3%, and HISS's 6%. HSE06's gap of amorphous InGaZnO₄ is 21% under measured ones, and DD-PBE0's and HISS's are 8 to 9% over."}, "density_g/cm³": 5.92, "sites": "12 in 6 cells, each an O that was chosen at random, apart from its cell's others", "of_which_had_their_hops_searched,_and_so_could_settle_lower": 12, "mean_gap_eV": {"r²SCAN": 0.92, "HSE06": 2.04, "DD-PBE0": 2.76, "HISS": 2.93, "HSE06, relaxed": 2.07}, "the formation energy at charge −1, in eV": {"sites": 10, "mean": {"r²SCAN": -3.0, "HSE06": -3.01, "DD-PBE0": -3.34, "HISS": -3.74, "HSE06, relaxed": -3.02}, "standard_deviation": {"r²SCAN": 0.32, "HSE06": 0.36, "DD-PBE0": 0.36, "HISS": 0.43, "HSE06, relaxed": 0.36}, "least": {"r²SCAN": -3.31, "HSE06": -3.44, "DD-PBE0": -3.77, "HISS": -4.28, "HSE06, relaxed": -3.45}, "most": {"r²SCAN": -2.56, "HSE06": -2.5, "DD-PBE0": -2.83, "HISS": -3.12, "HSE06, relaxed": -2.51}}}